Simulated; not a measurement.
{"formula": "Ba3Mg3Ag2", "space_group": "Pnma", "property": "magnetic ground state among collinear orders", "method": {"name": "r²SCAN", "program": "dft", "known_error": "On metals with no moment on V to Ni or in an f shell in our tests, it told rightly whether a magnet has a net moment or is an antiferromagnet in 4 of 7, gave moments to 7 of 18 that have no magnetic order, and made weak magnets' moments several times too large. Its competing phases and elements may have used any of our builds. Put on one zero, their energies agreed within 0.13 meV per atom in nine of ten, but about one magnetic run in fifty ended in another state."}, "notes": ["The moments are spins alone, and a site's is that within a sphere whose radius is about 0.4 of its atom's shortest bond.", "A label such as Ba1 counts that element's sites, in the structure's order.", "The polarisation is averaged over about 0.1 eV."], "caution": "Some of these results are doubtful; see the notes after them.", "values": {"magnetic_order": "ferromagnetic", "kind_of_order_is_decided_in_this_method": true, "net_moment_μB_per_formula_unit": 0.81, "magnetisation_T": 0.035, "site_moments_μB": {"Ba1": 0.03, "Ba2": 0.07}, "spin_polarisation_at_fermi_level_percent": 8, "list_of_orders": [{"order": "parallel spins", "energy_meV_per_magnetic_atom": 0}, {"order": "no moments", "energy_meV_per_magnetic_atom": 10.9}]}, "structure": {"cell": {"a": 9.354, "b": 17.85, "c": 6.536}, "sites": [["Ba", "4c", 0.1792, 0.25, 0.1081], ["Ba", "8d", 0.0369, 0.1079, 0.6049], ["Mg", "4c", 0.3349, 0.25, 0.5874], ["Mg", "8d", 0.1693, 0.033, 0.0974], ["Ag", "8d", 0.1163, 0.6041, 0.8826]], "relaxed_in": "r²SCAN", "starting_structure": "a calculated one from the Alexandria database"}, "ground_state": {"method": "r²SCAN", "program": "dft", "energy_above_hull_meV_per_atom": 53}, "notes_on_the_results": {"notes": ["By their coarse meshes of k-points, the list's energies can be several meV off.", "DFT often gives a metal weak moments that the real one lacks, so this one's may not be real.", "This is the lowest state found from eight collinear starts. The list's distances and energies, per magnetic atom, are from rougher runs with fewer k-points, on the structure relaxed from parallel spins. With the full k-points, and relaxed only where that promised a gain, the best other state lies 9.2 meV per magnetic atom higher. Most of the moment lies outside the spheres of the atoms that count as magnetic, so these energies aren't couplings between those atoms' spins. The atoms that count as magnetic here are 2/3 of the Ba."]}}